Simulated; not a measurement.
{"formula": "Na3Cd2NpSe6", "space_group": "C2/m", "property": "relaxed structure and formation energy", "method": {"name": "r²SCAN+rVV10", "program": "dft", "known_error": "On compounds of Pa to Cm in our tests, with or without rVV10, it missed over 50 measured formation enthalpies by 0.07 to 0.08 eV per atom and 147 volumes by 2.2% on average."}, "notes": ["A learned potential took the relaxation's first steps, and DFT finished it. No distortion of lower symmetry was looked for, except any that an order of spins or orbitals brings, so the crystal may be unstable against one.", "The values with spin–orbit coupling rest on a further run, with no atom moved and the spins started along c. All the others leave it out. With Pa to Cm we haven't tested the coupling's effect on the formation energy against measurement, and it can differ much between functionals and between programs.", "The hull is built from a list of measured and predicted phases of these elements, in the same method. Most of those were relaxed by a learned potential and then loosely by DFT, which in a few left the potential's cell as it was.", "In our tests the cohesive energies of Th to Cm missed by up to 1 eV per atom.", "A label such as Na1 counts that element's sites, in the structure's order.", "The formation energy is relative to bcc Na, hcp Cd, α-Np and trigonal Se.", "Our list of phases has no other structure of this formula, so none was compared.", "A partly filled 5f shell has several states in r²SCAN, and a calculation can end in one that is up to 0.1 eV per atom above the lowest, with another gap and another ranking of the magnetic orders.", "The moments on neptunium are the spins alone, without the orbital moment, which opposes the spin and is usually as large or larger. The real moments on neptunium, and their order, may be quite different, or they may vanish.", "Neptunium has no stable isotope, so this crystal is radioactive.", "r²SCAN+rVV10 can choose the wrong magnetic order, or give one to a crystal that really has none."], "caution": "Some of these results are doubtful; see the notes after them.", "values": {"formation_energy_eV_per_atom": -1.139, "energy_above_hull_meV_per_atom": null, "cohesive_energy_eV_per_atom": 3.4, "band_gap_eV": 0.46, "gap_is_direct": false, "least_direct_gap_eV": 0.58, "density_g_per_cm3": 5.76, "volume_Å3_per_atom": 24.12, "magnetic_order": "antiferromagnetic", "kind_of_order_is_decided_in_this_method": true, "net_moment_μB_per_formula_unit": 0.0, "formation_energy_with_spin_orbit_eV_per_atom": -1.142, "band_gap_with_spin_orbit_eV": 0.48, "dimensions_of_bonding": 3, "is_polar": false, "nearest_neighbours_Å": {"Np–Se": 2.77, "Cd–Se": 2.84, "Na–Se": 2.95}, "neighbours": {"Na1": "6 Se (4 at 2.95 and 2 at 3.01 Å) [NaSe₆ octahedron, angles 83 to 97°]", "Na2": "6 Se (2 at 2.95, 2 at 2.97 and 2 at 2.99 Å) [NaSe₆ octahedron, angles 83 to 96°]", "Cd": "6 Se at 2.84 Å [CdSe₆ octahedron]", "Np": "6 Se (2 at 2.77 and 4 at 2.78 Å) [NpSe₆ octahedron]", "Se1": "1 Np at 2.77 Å, 2 Cd at 2.84 Å and 3 Na (2 at 2.97 and 1 at 3.01 Å)", "Se2": "1 Np at 2.78 Å, 2 Cd at 2.84 Å and 3 Na (2 at 2.95 and 1 at 2.99 Å)"}, "shortest_distances_of_other_pairs_Å": {"Na–Na": 3.97}, "lowest_mixture_of_other_formulas": null, "energy_above_that_mixture_meV_per_atom": null}, "structure": {"cell": {"a": 6.928, "b": 12.014, "c": 7.327, "beta": 108.36}, "sites": [["Na", "2a", 0, 0, 0], ["Na", "4g", 0, 0.3308, 0], ["Cd", "4h", 0, 0.1667, 0.5], ["Np", "2d", 0, 0.5, 0.5], ["Se", "4i", 0.2516, 0, 0.7313], ["Se", "8j", 0.2406, 0.3369, 0.7321]], "relaxed_in": "r²SCAN+rVV10", "before_relaxation": {"source": "a calculated one from the Alexandria database", "space_group": "C2/m", "cell": {"a": 7.034, "b": 12.193, "c": 7.421, "beta": 108.42}, "sites": [["Na", "2a", 0, 0, 0], ["Na", "4g", 0, 0.3301, 0], ["Cd", "4h", 0, 0.1661, 0.5], ["Np", "2d", 0, 0.5, 0.5], ["Se", "4i", 0.2524, 0, 0.7281], ["Se", "8j", 0.2384, 0.3376, 0.7287]]}}, "notes_on_the_results": {"notes": ["Through its 6 Se, each Na shares edges with 6 Na, 4 Cd and 2 Np, and corners with 4 Cd and 2 Np. Through its 6 Se, Cd shares edges with 6 Na, 3 Cd and 3 Np, and corners with 6 Na. Through its 6 Se, Np shares edges with 6 Na and 6 Cd, and corners with 6 Na.", "Its gap is called direct or indirect in the zone of the magnetic cell, which is twice as large as the crystal's primitive cell and folds its bands. r²SCAN puts the filled 5f levels of neptunium too high and the empty ones too low, so the real gap may be much wider than r²SCAN's.", "Spin–orbit coupling changes the gap by at most a third, and on average narrows the direct gaps by under a third of the least one, so the bands are taken not to be inverted by it. Its band edges weren't searched for again with spin–orbit coupling, so its gap with that may be too wide.", "A run with spin–orbit coupling can settle in several states, so it was started both afresh and from the saved density of a run without the coupling. The start from the density gives the values with the coupling, since it ended 32 meV per Np atom below the fresh start, which had a gap of 0.51 eV. These starts can't rule out a still lower state. Each run that read the density was on the DFT code, and its time includes a repeat of the run that saved it."]}, "run_times": {"relaxation_and_ground_state": ["The learned potential PET-OMat, first guess at the structure, which DFT may not use (12 atoms): 9 s on 4 vCPUs (AMD EPYC).", "r²SCAN+rVV10 single point, 5 runs (12 atoms): from 19 s (36 k-points, light settings) to 1.7 min (40 k-points, spin-polarised) on 4 vCPUs (Intel Xeon), summing to 4.1 min.", "r²SCAN+rVV10 single point, 9 runs (spin-polarised): from 35 s (24 atoms, 20 k-points, light settings) to 3.1 min (24 atoms, 80 k-points) on 16 vCPUs, summing to 12 min.", "r²SCAN+rVV10 relaxation (12 atoms, 80 k-points, spin-polarised, 5 steps): 2.5 min on 16 vCPUs (Intel Xeon).", "r²SCAN+rVV10 single point with band energies, 4 runs (24 atoms, spin-polarised): from 1.9 min (80 k-points, bands at 32 k-points) to 13 min (80 k-points, bands at 54 k-points) on 16 vCPUs (Intel Xeon), summing to 21 min.", "r²SCAN+rVV10+SOC single point with band energies, 2 runs (24 atoms, 18 k-points, bands at 13 k-points): 15 to 17 min each on 16 vCPUs (Intel Xeon).", "Together these used 18 vCPU-hours."]}}